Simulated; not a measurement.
{"formula": "CaScAlSiO6", "space_group": "P2_1/c", "property": "electric field gradients and quadrupole couplings", "method": {"name": "r²SCAN", "program": "dft", "known_error": "In our tests on 74 crystals, 83 quadrupole couplings of various elements lay typically 10% from the measured ones, and within 25% four times in five, though small ones can be far off."}, "notes": ["The gradients are for atoms at rest. Vzz is the tensor's principal value of largest size. A coupling is the size of eQVzz/h, for the isotope's tabulated quadrupole moment Q (Stone, IAEA, INDC(NDS)-0833, 2021). A site's number counts its element's sites in the structure's order.", "The remaining notes are on the crystal's structure and ground state.", "The gap in r²SCAN is typically 20 to 30% too narrow, by our tests."], "structure": {"cell": {"a": 5.457, "b": 8.997, "c": 9.921, "beta": 106.01}, "sites": [["Ca", "4e", 0.2492, 0.1887, 0.4976], ["Sc", "4e", 0.2593, 0.5965, 0.5013], ["Al", "4e", 0.4447, 0.5895, 0.2109], ["Si", "4e", 0.0592, 0.5939, 0.7925], ["O", "4e", 0.0177, 0.0916, 0.8792], ["O", "4e", 0.0342, 0.7457, 0.3604], ["O", "4e", 0.1334, 0.5141, 0.1487], ["O", "4e", 0.3483, 0.5271, 0.8552], ["O", "4e", 0.4645, 0.0909, 0.1066], ["O", "4e", 0.4666, 0.7447, 0.6287]], "relaxed_in": "r²SCAN", "starting_structure": "a calculated one from the Materials Project"}, "values": {"sites": {"Ca": {"Vzz_1e21_V_per_m2": 4.03, "asymmetry": 0.6, "isotope": "43Ca", "quadrupole_coupling_size_MHz": 3.98, "highest_NQR_line_MHz": 0.82}, "Sc": {"Vzz_1e21_V_per_m2": 0.85, "asymmetry": 0.43, "isotope": "45Sc", "quadrupole_coupling_size_MHz": 4.51, "highest_NQR_line_MHz": 0.948}, "Al": {"Vzz_1e21_V_per_m2": -2.33, "asymmetry": 0.45, "Vzz_axis": "at 24° to its shortest bond (to O)", "isotope": "27Al", "quadrupole_coupling_size_MHz": 8.27, "highest_NQR_line_MHz": 2.39}, "Si": {"Vzz_1e21_V_per_m2": -1.92, "asymmetry": 0.34}, "O1": {"Vzz_1e21_V_per_m2": 5.0, "asymmetry": 0.27, "isotope": "17O", "quadrupole_coupling_size_MHz": 3.1, "highest_NQR_line_MHz": 0.916}, "O2": {"Vzz_1e21_V_per_m2": 4.76, "asymmetry": 0.16, "isotope": "17O", "quadrupole_coupling_size_MHz": 2.94, "highest_NQR_line_MHz": 0.878}, "O3": {"Vzz_1e21_V_per_m2": 5.81, "asymmetry": 0.26, "isotope": "17O", "quadrupole_coupling_size_MHz": 3.6, "highest_NQR_line_MHz": 1.06}, "O4": {"Vzz_1e21_V_per_m2": 5.8, "asymmetry": 0.14, "isotope": "17O", "quadrupole_coupling_size_MHz": 3.59, "highest_NQR_line_MHz": 1.07}, "O5": {"Vzz_1e21_V_per_m2": 1.66, "asymmetry": 0.52, "isotope": "17O", "quadrupole_coupling_size_MHz": 1.03, "highest_NQR_line_MHz": 0.295}, "O6": {"Vzz_1e21_V_per_m2": 1.56, "asymmetry": 0.22, "isotope": "17O", "quadrupole_coupling_size_MHz": 0.964, "highest_NQR_line_MHz": 0.287}}}, "ground_state": {"method": "r²SCAN", "program": "dft", "energy_above_hull_meV_per_atom": 11, "magnetic_order": "none"}, "notes_on_the_results": {"notes": ["By Löwdin's projections, Al's p orbital along the axis of Vzz holds 0.43 electrons, and the two across it 0.41 each on average. These counts move charge from anions to cations, so they compare only between sites with like neighbours, and to about 0.03 electron. In our tests an imbalance of under 0.2 electron followed the gradient poorly."]}, "run_times": {"this_property": ["r²SCAN single point with electric field gradients (40 atoms, 84 k-points): 16 s on 16 vCPUs (AMD EPYC).", "r²SCAN single point (40 atoms, 84 k-points): 24 s on 16 vCPUs (AMD EPYC).", "Together these used 11 vCPU-minutes."]}}